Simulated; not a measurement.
{"film": "amorphous Ga–Zn oxide (Ga:Zn = 5:1)", "defect": "one H in an oxygen vacancy", "method": "Plane-wave PAW DFT in VASP 6.6.1, with the potentials In_d, Ga_d_GW, Zn, O and H, at 450 eV, in a periodic amorphous cell of about 72 metal atoms, made self-consistent at the one k-point (¼, ¼, ¼). Each run begins with a rough one in PBEsol, which in a charged cell gives a BRMIX warning, as it starts from neutral atoms. Every run is a single point at a structure that r²SCAN relaxed in our DFT code, in a cell that a learned potential had quenched. A defect's structure is a minimum from a search about one site. It needn't be the lowest there, nor its charge the stable one. The cell has one defect for about 100 O, and a uniform background cancels any charge. Its O are matched to the perfect film's by the least movement, which also names any vacant site, and a distance from the defect is from the nearest of that site and its H. r²SCAN and LAK are meta-GGAs, and HSE06 is a screened hybrid. A shift is a core electron's binding energy, as XPS sees it, less its element's mean in the perfect cell. An initial-state shift has no hole, and is that of the depth of r²SCAN's 1s level, for the metals too. A shift with the hole comes from the cost in total energy of taking an electron from one atom's O 1s, In 3d, Ga 2p or Zn 2p shell and out of the cell, while the valence electrons relax, without spin, and the atoms and the other core electrons are held. That cost less the 1s level's depth is set against its mean over eight O, or two atoms of that metal, drawn at random from the perfect cell, and the difference is added to the initial-state shift. A defect's cell is aligned with the perfect one on the levels of the half of the atoms that lie furthest from the defect. The atoms described are any hydroxyl's O, the nearest metal to any H on metal and, where electrons are trapped, the nearby metal or pair of metals whose spheres gain most s electrons in r²SCAN. Beside an H, those must also match the metals that hold the electrons in our DFT code. If that leaves no O or no metal, the most changed one is added, which is that within 4 Å whose 1s level the defect moves most, up or down. In, Ga and Zn count as bonded to O within 2.65, 2.35 and 2.5 Å, and to H within 2.45, 2.2 and 2.25, and H to O within 1.3.", "film's_making": "The film is modelled by 8 cubic, periodic and stoichiometric cells of 174 atoms, with no surface and no hydrogen of their own. A learned potential cooled each from a melt, at 10 K/ps from 1,900 to 700 K, at no pressure. r²SCAN relaxed the cells to zero pressure, though a cube keeps a shear stress of about 1 GPa, and aged them: it put a vacancy (neutral, and +2) or a proton at each O, or a hydride beside each metal atom, relaxed, undid that and relaxed again, and kept any form that was over 0.04 eV lower with no O–O or metal–metal bond. A wider search can still find lower ones. A sputtered or ALD film isn't made so, and its structure may differ.", "known_errors": "An initial-state shift can have the wrong sign beside a defect: in our first 450 or so defects, r²SCAN's hole added 0.4 to 1.0 eV at a hydroxyl, and took 0.3 to 1.0 eV from a metal with trapped electrons, 0.2 ± 0.1 from a hydride's metal and 0.1 ± 0.2 from an O beside a vacancy. Beside a charged defect that was alone, with no free carriers, the shifts would be roughly 0.2 eV higher for each positive charge and lower for each negative one, which can be 100% of them, and that isn't added. The few drawn atoms leave the zero of the shifts with a hole unsure by about 0.04 eV, or 8% of a shift of 0.5 eV. In five defects' cells, a cutoff of 600 eV or four k-points moved r²SCAN's shifts by at most 0.01 eV, or 2% of their mean size. Between gases, such shifts were within about 5% of those of PySCF with all electrons, though each metal had only two or three gases. No larger cell was tried, and no second code has repeated a film.", "lab_check": "Against hydroxyls' measured O 1s shifts in eight crystalline hydroxides and oxyhydroxides, r²SCAN's were 14% (0.16 eV) off on average, mostly too small, which passes our bar of 25%. LAK's and HSE06's were 12% off. In amorphous InGaZnO₄, ZnGa₂O₄ and ZnAl₂O₄, seven separations of O 1s from a metal's line, less the same in that metal's own oxide, were 92% (0.23 eV) off in r²SCAN, which misses that bar, though the sources themselves scatter by 0.1 to 0.3 eV. The shifts of metal–metal bonds in GaSe and InSe had the right sign and were 33% too small, but are too few for a test. No shift at a vacancy or a hydride was checked.", "series": "XPS shifts: single H atoms in oxygen vacancies in amorphous Ga–Zn oxide (Ga:Zn = 5:1)", "cell": {"name": "cell 5, site 85", "atoms_with_no_defect": "Ga60 Zn12 O102", "side_Å": 12.83, "film's_density_g/cm³": 5.2}, "charge": "+1", "hydrogen_is": "H on metal", "metals_about_the_vacant_site_in_the_perfect_film": "Ga3Zn", "atoms_within_4_Å_of_the_defect_or_described_below,_by_their_numbers_in_this_cell,_xyz_in_Å": "the vacant site: 0.02 0.53 -0.63; H 173: 0.00 0.00 0.00; Ga 29: 0.48 -0.79 -1.51; Ga 24: -1.15 -0.54 1.07; O 141: -0.19 0.46 -2.63; Ga 1: -0.68 2.16 -1.75; O 134: 2.07 -1.21 -0.86; O 138: -2.25 0.91 1.07; Zn 60: 2.70 0.45 0.31; O 88: 1.00 3.11 -1.00; O 168: -0.36 -0.94 2.63; O 83: -2.08 -1.94 0.39; O 93: -1.48 2.93 -0.18; O 163: -0.71 -2.18 -1.72; O 105: -2.49 1.43 -1.98; O 164: 2.14 2.00 1.48; O 127: 3.24 1.22 -1.46; Ga 59: -3.18 1.88 -0.34; Ga 32: -1.71 -0.11 -3.68; Zn 67: 1.03 3.58 1.02; Ga 42: -1.75 2.36 2.12; Ga 21: -2.66 -2.11 -1.41; O 114: -0.32 3.05 -3.35; Ga 5: 2.82 2.95 -1.48; Ga 8: 0.26 -3.69 -1.18; Ga 34: -0.18 0.35 3.95", "atoms": [{"line": "O 1s of atom 141", "is": "the most changed O within 4 Å", "neighbours_(and_how_many_O_each_metal_has)": "Ga at 1.80 Å (3 O), Ga at 1.93 Å (4 O), Ga at 1.99 Å (5 O)", "from_the_defect_Å": 2.01, "in_the_perfect_film": "Ga at 1.80 Å (4 O), Ga at 1.87 Å (4 O), Ga at 2.17 Å (5 O)", "moved_from_there_Å": 0.94, "initial-state_shift_in_r²SCAN_eV": 0.77, "of_which_the_change_from_the_perfect_film_eV": 1.03, "shift_with_the_hole_eV": {"r²SCAN": 0.68, "LAK": 0.71, "HSE06": 0.73}}, {"line": "Ga 2p of atom 24", "is": "the nearest metal to an H on metal", "neighbours": "O at 1.80, 1.81 and 1.82 Å; H at 1.66 Å; nearest metal Ga at 3.06 Å", "from_the_defect_Å": 1.66, "in_the_perfect_film": "O at 1.82, 1.83, 1.85 and 1.90 Å; nearest metal Ga at 3.08 Å", "moved_from_there_Å": 0.45, "initial-state_shift_in_r²SCAN_eV": 0.43, "of_which_the_change_from_the_perfect_film_eV": 0.37, "shift_with_the_hole_eV": {"r²SCAN": 0.28, "LAK": 0.23, "HSE06": 0.3}}], "other_atoms_within_4_Å": {"columns": "the atom (and its neighbours), its distance from the defect in Å, its initial-state shift in r²SCAN, and the change in that from the perfect film, in eV", "rows": ["Ga 29 (3 O and 1 H, was 4 O) 1.65 0.64 0.64", "Ga 1 (5 O) 2.11 0.56 0.47", "O 134 (Ga2Zn) 2.55 -0.07 0.31", "O 138 (Ga3) 2.65 0.19 0.40", "Zn 60 (4 O, was 6 O) 2.75 0.35 0.35", "O 88 (Ga3Zn) 2.79 0.40 0.33", "O 168 (Ga3, was Ga2Zn) 2.82 0.10 0.23", "O 83 (Ga3) 2.87 0.19 -0.01", "O 93 (Ga3, was Ga4) 2.87 -0.18 0.04", "O 163 (Ga3) 2.87 0.56 0.44", "O 105 (Ga3) 2.99 -0.18 0.15", "O 164 (GaZn2) 3.28 0.10 0.49", "O 127 (Ga2Zn) 3.39 0.22 0.32", "Ga 59 (5 O) 3.49 0.14 0.11", "Ga 32 (4 O) 3.57 0.35 0.50", "Zn 67 (4 O) 3.62 0.41 0.32", "Ga 42 (4 O, was 5 O) 3.63 0.24 0.12", "Ga 21 (5 O) 3.68 0.04 0.01", "O 114 (Ga3) 3.72 0.12 0.19", "Ga 5 (4 O) 3.80 0.31 0.15", "Ga 8 (4 O) 3.88 0.28 0.09", "Ga 34 (4 O) 3.97 -0.07 0.16"]}, "initial-state_shifts_in_r²SCAN_of_the_cell's_101_O": {"mean_change_from_the_perfect_film_of_the_12_within_4_Å_eV": 0.33, "greatest_eV": {"here": 0.91, "at_the_same_sites_in_the_perfect_film": 0.77}, "number_over_+0.8_eV": {"here": 1, "at_the_same_sites_in_the_perfect_film": 0}}, "rough_addition_to_the_shifts_beside_the_defect_if_it_were_alone,_with_no_background_or_free_carriers,_as_a_point_charge_in_the_film's_calculated_static_permittivity_eV": 0.24, "mean_seconds_for_one_hole_on_16_vCPUs,_with_the_last_two_starting_from_r²SCAN's_orbitals": {"the start in PBEsol": 322, "r²SCAN": 517, "LAK": 544, "HSE06": 4190}, "run_times": ["r²SCAN ground state, with core levels and field gradients, in VASP, 2 runs (174 atoms): 496 to 595 s each on 16 vCPUs (Intel Xeon).", "single points with a core hole in r²SCAN, then LAK, then HSE06, in VASP, 2 runs (174 atoms): 4,545 to 6,610 s each on 16 vCPUs (AMD EPYC).", "LAK ground state, with core levels and field gradients, in VASP (174 atoms): 613 s on 16 vCPUs (Intel Xeon).", "HSE06 ground state, with core levels and field gradients, in VASP (174 atoms): 2,686 s on 16 vCPUs (Intel Xeon)."]}